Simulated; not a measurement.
{"formula": "La2IrGa8", "space_group": "P4/mmm", "property": "plasma frequency and Fermi velocity", "method": {"name": "r²SCAN", "program": "The DFT code and BoltzTraP2 26.3.1", "known_error": "In our tests on 28 metals, its plasma frequencies missed the measured ones by 13% in the median and were mostly too high, most of all in the magnets Fe and FeSn, at 1.7 and 2.6 times the measured."}, "notes": ["BoltzTraP2 interpolated the bands from 1440 irreducible k-points. The sums over the Fermi surface are at 300 K, without spin–orbit coupling. The plasma frequency is Drude's, unscreened. All electrons are taken to have one mean free path λ, which isn't calculated. Correlations that make electrons heavier are left out."], "structure": {"cell": {"a": 4.414, "c": 11.527}, "sites": [["La", "2g", 0, 0, 0.3033], ["Ir", "1a", 0, 0, 0], ["Ga", "2e", 0, 0.5, 0.5], ["Ga", "2h", 0.5, 0.5, 0.2931], ["Ga", "4i", 0, 0.5, 0.1146]], "relaxed_in": "r²SCAN", "starting_structure": "a calculated one from the Alexandria database"}, "values": {"plasma_frequency_eV": 4.75, "rms_fermi_velocity_1e5_m_per_s": 7.15, "resistivity_times_mean_free_path_1e-16_ohm_m2": 16.3, "lowest_plasma_frequency_eV": 2.9, "highest_plasma_frequency_eV": 5.45, "resistivity_times_mean_free_path_along_best_axis_1e-16_ohm_m2": 12.6, "resistivity_times_mean_free_path_along_worst_axis_1e-16_ohm_m2": 38.7}, "ground_state": {"method": "r²SCAN", "program": "dft", "energy_above_hull_meV_per_atom": 120, "magnetic_order": "none"}, "notes_on_the_results": {"notes": ["The plasma frequency is 5.45 eV in the ab plane and 2.90 along c, with a root mean square of 4.75. On their own k-mesh, these sums have 0.35 states per eV and atom at the Fermi level.", "The resistivity times λ is 12.6 × 10⁻¹⁶ Ω m² in the ab plane and 38.7 along c, with a harmonic mean of 16.3."]}, "run_times": {"this_property": ["r²SCAN single point with band energies (11 atoms, 196 k-points, bands at 45 k-points): 18 s on 4 vCPUs (AMD EPYC).", "r²SCAN single point with band energies, 8 runs (11 atoms, 196 k-points): from 11 s (bands at 105 k-points) to 44 s (bands at 1,440 k-points) on 16 vCPUs (AMD EPYC), summing to 2.8 min.", "BoltzTraP2, band interpolation and Boltzmann transport, 5 runs (11 atoms): from 4 s (5 bands, 45 irreducible k-points) to 17 s (6 bands, 1,440 irreducible k-points) on 4 vCPUs (AMD EPYC), summing to 35 s.", "Together these used 48 vCPU-minutes."]}}